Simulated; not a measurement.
{"formula": "Ca5ZnPb3", "space_group": "P6_3/mcm", "property": "Bader charges", "method": {"name": "r²SCAN, with Bader's analysis of the density", "program": "our DFT code", "known_error": "In our tests on over 100 crystals, our DFT code's and VASP's mean charges of an element differed by 0.01 e in the median, and by about 0.3 e at most, in perchlorates, where our DFT code's match a calculation with all the electrons."}, "notes": ["A Bader charge is not an oxidation state: in a salt it's usually smaller, and in an alloy it also counts how the atoms share the space.", "Our own script averages the atoms' charges, and gives any maximum of the density on a bond between two like atoms of a non-metal or metalloid to those atoms.", "Electrons between the atoms, as in an electride, count as an atom's unless the density has a maximum there.", "The values leave out spin–orbit coupling."], "structure": {"cell": {"a": 9.488, "c": 6.855}, "sites": [["Ca", "4d", "1/3", "2/3", 0], ["Ca", "6g", 0.2716, 0, 0.25], ["Zn", "2b", 0, 0, 0], ["Pb", "6g", 0.6153, 0, 0.25]], "relaxed_in": "r²SCAN", "starting_structure": "a calculated one from the Materials Cloud three-dimensional crystals database, as copied in the data set Massive Atomic Diversity"}, "values": {"mean_charges_e": {"Ca": 1.33, "Zn": -0.85, "Pb": -1.93}, "mean_basin_volumes_Å3": {"Ca": 16.0, "Zn": 31.3, "Pb": 52.0}}, "ground_state": {"method": "r²SCAN", "program": "our DFT code", "energy_above_hull_meV_per_atom": 53, "magnetic_order": "none"}, "run_times": {"this_property": ["Our DFT code, r²SCAN single point with Bader charges (18 atoms, 216 k-points): 16 s on 16 vCPUs (AMD EPYC)."]}}